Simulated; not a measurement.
{"formula": "Cr2TaSe6", "space_group": "C2/m", "property": "band gap", "method": {"name": "HSE06, without phonons or spin–orbit coupling", "program": "dft", "known_error": "In our tests HSE06 left no gap in two magnets that are measured to have one of about 1 eV or more."}, "notes": ["The calculation keeps the crystal's symmetry, so it could miss a gap that needs orbitals or charges to order, or atoms to pair.", "The remaining notes are on the crystal's structure and ground state.", "Without a U, r²SCAN+rVV10 can turn an insulating sulfide or selenide with moments into a metal, as r²SCAN did GaV₄S₈ in our tests, though most such metals had no gap in HSE06 either.", "r²SCAN+rVV10 can give a metal moments that are too large, or that the real one lacks, and can choose the wrong order."], "caution": "The crystal's structure or ground state is in some doubt; see the notes after the results.", "structure": {"cell": {"a": 15.904, "b": 3.531, "c": 7.401, "beta": 107.54}, "sites": [["Cr", "4i", 0.3351, 0, 0.6712], ["Ta", "2a", 0, 0, 0], ["Se", "4i", 0.168, 0, 0.0879], ["Se", "4i", 0.1712, 0, 0.572], ["Se", "4i", 0.5015, 0, 0.747]], "relaxed_in": "r²SCAN+rVV10", "starting_structure": "a calculated one from the Alexandria database"}, "values": {"band_gap_eV": 0.0}, "ground_state": {"method": "r²SCAN+rVV10", "program": "dft", "energy_above_hull_meV_per_atom": 26, "band_gap_eV": 0.0, "band_gap_with_spin_orbit_eV": 0.0, "magnetic_order": "ferromagnetic", "kind_of_order_is_decided_in_this_method": false}, "notes_on_the_results": {"notes": ["Neither spin has a gap at the Fermi level in HSE06.", "The remaining notes are on the crystal's structure and ground state.", "The magnetic order is undecided, since the lowest states are too close to rank with confidence."]}, "run_times": {"this_property": ["HSE06 single point with band energies, 2 runs (9 atoms, 80 k-points, bands at 10 k-points, spin-polarised): 69 to 75 s each on 16 vCPUs (AMD EPYC).", "PBEsol+U single point, 7 runs (9 atoms, 15 k-points, spin-polarised): 6 to 12 s each on 4 vCPUs (AMD EPYC), summing to 55 s.", "PBEsol+U search for the lowest filling of the orbitals (9 atoms, 15 k-points, spin-polarised, light settings): 66 s on 4 vCPUs (AMD EPYC).", "Together these used 46 vCPU-minutes."]}}